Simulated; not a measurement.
{"formula": "Ba2ScO3F", "space_group": "I4mm", "property": "doping limits", "method": {"name": "r²SCAN supercells of the charged native defects, at one k-point, corrected for their size, and set against HSE06's band edges", "program": "VASP 6.6.1, with our DFT code for the band edges and the permittivity, and pydefect 0.10.1 for the correction", "known_error": "Where two crystals' limits differed by 0.75 eV or more, the one with the lower value had reached the higher measured carrier density in 26 of 26 p-type pairs, mostly against three oxides, and 36 of 47 n-type ones, and in wide gaps the limits can be too hopeful by 0.7 eV or more."}, "notes": ["The limits are from vacancies of Ba, Sc, O and F; interstitial Ba, Sc, O and F; the antisites F on O, F on Ba, F on Sc, O on Ba, O on Sc, Ba on F, Ba on O, Sc on F, Sc on O, Sc on Ba, O on F and Ba on Sc. Net charges are in brackets, with any spin. With its electrons paired, each is taken at its usual charges, or, if it has none, at growing charges of both signs, up to one that is too great for it, and beyond 4 only as far as its ions' full charges lead. Unpaired electrons are tried where one of those states has a level for them. A listed state needn't be the defect's stable one anywhere in the gap, and at a high charge may include carriers that the host traps beside it. The supercell has 63 atoms, and its images lie 11.1 Å apart. There, at one mean-value k-point, away from Γ, VASP relaxed 159 defect structures with PBEsol, and then, with r²SCAN, each defect's best at each charge that it held. A relaxation stops, often at its first step in the second functional, once it is predicted to gain under 4 meV more in the first or 8 meV in the second, and that gain is counted. One that runs out of steps may have up to 50 meV left. The size correction (after Kumagai and Oba) uses a static permittivity of 12 to 21 by axis.", "A limit is the Fermi level at which the first of these native defects costs nothing, and says nothing of whether a dopant dissolves or is shallow. The growth may be as rich in F as the element is at 0 K, and isn't limited by the hot gas.", "The remaining notes are on the crystal's structure and ground state.", "The gap in r²SCAN is typically 20 to 30% too narrow, by our tests."], "caution": "Some of these results are doubtful; see the notes after them.", "structure": {"cell": {"a": 4.148, "c": 13.523}, "sites": [["Ba", "2a", 0, 0, 0], ["Ba", "2a", 0, 0, 0.275], ["Sc", "2a", 0, 0, 0.6258], ["O", "2a", 0, 0, 0.4764], ["O", "4b", 0, 0.5, 0.1447], ["F", "2a", 0, 0, 0.8036]], "relaxed_in": "r²SCAN", "starting_structure": "a calculated one from the Materials Project"}, "values": {"host_band_gap_eV": 5.04, "p_type_limit_above_valence_band_eV": 0.74, "n_type_limit_below_conduction_band_eV": 0.97, "growth_for_these_limits": "the best for each doping"}, "ground_state": {"method": "r²SCAN", "program": "our DFT code", "energy_above_hull_meV_per_atom": 0, "magnetic_order": "none"}, "notes_on_the_results": {"notes": ["Aligned by the mean electrostatic potential, HSE06's valence-band top lies 0.72 eV below r²SCAN's, and its conduction-band bottom 0.35 eV above r²SCAN's, whose gap is 3.97 eV with the supercell's settings. The chemical potentials are bounded by the crystal's competing phases, calculated in our DFT code with r²SCAN at 0 K, and by O₂ at 1000 K and 1 bar, with free energies from CODATA and the NIST-JANAF tables. Any lower form of its own formula is ignored.", "p-type limit: 0.74 eV, counted from the valence-band top into the gap. With the Fermi level there, F on O (+) and the F vacancy (+) cost nothing. This is in the growth that favours p-type doping most, with chemical potentials, counted from the elements at 0 K, of −4.42 eV for Ba, −8.49 eV for Sc, −1.10 eV for O and −4.19 eV for F, in equilibrium with O₂ gas at 1000 K and 1 bar and solid BaO from the Materials Project.", "In that growth, with the Fermi level at the valence-band top, the formation energies, in the order in which the donors would pin it, are −0.74 eV for F on O (+), −0.74 eV for the F vacancy (+), −0.98 eV for the O vacancy (2+), 1.10 eV for Sc on F (4+), 1.81 eV for Sc on O (5+), 2.32 eV for Ba on O (4+), 2.05 eV for interstitial Sc (3+), 2.91 eV for Ba on F (3+), 1.09 eV for Sc on Ba (+), 4.43 eV for Sc on O (4+, spin 1/2), 2.63 eV for interstitial Ba (2+), 3.96 eV for Sc on F (3+, spin 1/2), 4.69 eV for Ba on O (3+, spin 1/2), 1.84 eV for the O vacancy (+, spin 1/2), 4.29 eV for O on Sc (2+, spin 1/2), 4.77 eV for Ba on F (2+, spin 1/2), 7.49 eV for Sc on O (3+), 5.47 eV for interstitial Sc (2+, spin 1/2), 7.35 eV for Sc on F (2+), 8.01 eV for Ba on O (2+, spin 1), 4.95 eV for O on Sc (+), 10.77 eV for Sc on O (2+, spin 1/2), 6.68 eV for interstitial Ba (+, spin 1/2), 7.60 eV for F on Sc (+, spin 1/2), 8.38 eV for Ba on F (+, spin 1), 11.36 eV for Sc on F (+, spin 1/2), 12.94 eV for Ba on O (+, spin 3/2) and 14.91 eV for Sc on O (+). F on O (+) has 1 Sc at 2.19 Å and 5 Ba at 2.78 to 3.00 Å, where O had 1 Sc at 2.02 Å and 5 Ba at 2.72 to 2.95 Å.", "n-type limit: 0.97 eV, counted from the conduction-band bottom into the gap. With the Fermi level there, O on F (−) costs nothing. This is in the growth that favours n-type doping most, with chemical potentials, counted from the elements at 0 K, of 0.00 eV for Ba, −1.36 eV for Sc, −5.73 eV for O and −6.28 eV for F, in equilibrium with elemental Ba, solid Ba₃Sc₂O₅F₂ from Alexandria and solid BaF₂ from the Materials Project. The limit depends on how stable solid Ba₃Sc₂O₅F₂ really is, for which only a predicted structure was used.", "In that growth, with the Fermi level at the conduction-band bottom, the formation energies, in the order in which the acceptors would pin it, are −0.97 eV for O on F (−), −0.26 eV for the F vacancy (−), −0.10 eV for the Ba vacancy (2−), −0.01 eV for interstitial F (−), 0.49 eV for O on Ba (4−), 0.57 eV for F on Ba (3−), 0.54 eV for interstitial O (2−), 0.86 eV for the Sc vacancy (3−), 1.74 eV for F on Sc (4−), 3.80 eV for O on Ba (3−, spin 1/2), 4.64 eV for F on Sc (3−, spin 1/2), 8.45 eV for Sc on F (5−, spin 1/2), 7.36 eV for Sc on F (4−, spin 1), 7.69 eV for Ba on F (4−, spin 1/2), 7.84 eV for Sc on O (4−, spin 1/2), 8.75 eV for Ba on O (4−), 4.38 eV for the Sc vacancy (2−, spin 1/2), 6.67 eV for Sc on F (3−, spin 3/2), 6.96 eV for Ba on F (3−), 7.45 eV for Sc on O (3−, spin 1), 7.59 eV for Ba on O (3−, spin 1/2), 5.28 eV for F on Ba (2−, spin 1/2), 3.06 eV for Ba on Sc (−), 6.29 eV for O on Ba (2−), 6.47 eV for Sc on F (2−, spin 1), 6.63 eV for Ba on F (2−, spin 1/2), 3.44 eV for interstitial O (−, spin 1/2), 7.18 eV for Sc on O (2−, spin 3/2), 7.57 eV for Ba on O (2−, spin 1), 4.73 eV for the Ba vacancy (−, spin 1/2), 9.87 eV for F on Sc (2−), 10.75 eV for O on Sc (2−, spin 1/2), 5.63 eV for Ba on F (−), 6.68 eV for Sc on F (−, spin 3/2), 7.44 eV for Sc on O (−, spin 1), 9.11 eV for F on Ba (−), 9.63 eV for O on Ba (−, spin 1/2), 13.57 eV for F on Sc (−, spin 1/2) and 13.75 eV for O on Sc (−). Where a defect costs more at a greater charge, by these energies it never takes that charge with the Fermi level in the gap. For O on Sc (3−) and O on Sc (5−) there is only a rough estimate from PBEsol, by which each would pin the Fermi level later. O on F (−) has 1 Sc at 2.17 Å and 5 Ba at 2.64 to 2.89 Å, where F had 1 Sc at 2.40 Å and 5 Ba at 2.66 to 2.96 Å.", "HSE06 often falls short in a gap this wide. DD-RSH-CAM, a hybrid whose exact exchange follows the crystal's screening in r²SCAN, puts the band edges 6.5 eV apart, by our DFT code and without spin–orbit coupling. In oxides that is often 0.5 eV or more too wide. With its edges in place of HSE06's, the same defects would give a p-type limit of 1.74 eV and an n-type limit of 1.44 eV. In our tests on four oxides and nitrides, published n-type limits lay within about 0.2 eV of DD-RSH-CAM's, and three p-type ones between the two hybrids'.", "Interstitial F (+), F on Ba (+), F on Sc (2+), O on Ba (2+), O on Ba (+) and O on Sc (3+) are left out, since each doesn't hold that charge here, and takes electrons from the valence band or from distant atoms. Ba on O (−) is left out, since it doesn't hold that charge here, and gives electrons to the conduction band or to distant atoms. Whether a defect holds a charge was tested only in PBEsol or r²SCAN, so a state that is left out might be held with the Fermi level between r²SCAN's band edge and HSE06's. One of the runs for O on Sc (5−) gave no usable energy, so a cheaper form may have been missed. A hole or an electron in a wide orbital that is made of a band's own states is taken to move with that band's edge from r²SCAN to HSE06. The formation energies above include that change, which is 0.35 eV for Ba on O (+, spin 3/2), 0.72 eV for the Ba vacancy (−, spin 1/2), 0.72 eV for F on Ba (2−, spin 1/2), 0.35 eV for Ba on F (4−, spin 1/2), 0.71 eV for Ba on O (4−) and 0.35 eV for Sc on F (5−, spin 1/2).", "Another form of this crystal is 4 meV per atom lower, so this one may be unstable to a distortion that this supercell can't hold."]}, "run_times": {"this_property": ["Our DFT code, r²SCAN single point (7 atoms, 72 k-points): 5 s on 4 vCPUs (Intel Xeon).", "Our DFT code, HSE06 single point with band energies (7 atoms, 75 k-points, bands at 2 k-points): 17 s on 16 vCPUs (Intel Xeon).", "Our DFT code, r²SCAN single point with band energies (7 atoms, 147 k-points, bands at 4 k-points): 5 s on 4 vCPUs (Intel Xeon).", "Our DFT code, r²SCAN DFPT Γ-point phonons, permittivity and Born charges with their ground state (7 atoms, 72 k-points, further k-points of its own for the field's response): 31 s on 4 vCPUs (AMD EPYC).", "pydefect, finite-size charge corrections, 239 runs: 1 to 4 s each on 4 vCPUs (AMD EPYC), summing to 9.2 min.", "Our DFT code, r²SCAN DFPT permittivity and Born charges with their ground state (7 atoms, 72 k-points, further k-points of its own for the field's response): 20 s on 4 vCPUs (AMD EPYC).", "Our DFT code, RPA@r²SCAN dielectric matrix at one q-point with its ground state (7 atoms, 9 k-points, 1,044 empty bands, 150 eV screening cutoff): 22 s on 16 vCPUs (Intel Xeon).", "Our DFT code, DD-RSH-CAM single point (7 atoms, 75 k-points): 10 s on 16 vCPUs (AMD EPYC).", "Our DFT code, DD-RSH-CAM's screened stand-in single point with band energies (7 atoms, 75 k-points, bands at 2 k-points): 32 s on 16 vCPUs (Intel Xeon).", "Its runs, timed or not, include those on the perfect crystal, and any on an element, but not those behind its hull of competing phases."]}}